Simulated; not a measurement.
{"formula": "Pr2NiO4", "space_group": "P4_2/ncm", "property": "phonon spectrum", "method": {"name": "harmonic phonons by finite displacements in r²SCAN+U", "program": "Our DFT code for the forces and phonopy 4.13 for the interpolation, with our own scripts for the force constants and sums", "known_error": "In our tests of r²SCAN on magnetic insulators, mostly with a U, the highest optical frequency at Γ, without any longitudinal shift, was typically 1% from the measured one and at worst 35% (17 crystals), and the entropy, which lacks the spins' part, up to 22% too low (4)."}, "notes": ["The force constants are from frozen waves at 8 distinct wavevectors, on a superlattice that is at least 11 Å across.", "Its magnetic state has less symmetry than its space group, as has any distortion that comes with it, which can split modes, and where it makes two kinds of one named point, the softer is listed.", "The LO–TO splitting is from Born charges and ε∞ found by perturbation theory in our DFT code with PBEsol+U, on the crystal as relaxed in PBEsol+U, with a U of 6.2 eV on Ni, so the longitudinal modes and the highest frequency are less sure than the rest.", "The sums over the modes are given whether or not the crystal survives to each temperature, and leave out anharmonicity, thermal expansion and the spins' part.", "The sums also lack the part of the 4f electrons that are held in the core.", "An instability between the calculated wavevectors could be missed, as could a weak one to a uniform strain.", "The Debye temperature is that of a Debye spectrum with the same mean frequency, and can lie far from the usual one, which rests on the sound waves.", "The dispersion's lines are in the reciprocal axes of the conventional cell, and run from Γ up to the wave that doubles the primitive cell. A point with * is interpolated, which is least sure for the lowest branches, and can make a real mode imaginary. At ζ = 0 the longitudinal modes have their shift for that direction. The moments make some equivalent directions unlike. Each line is only one of those, and its indices don't say which.", "Our tests of these vibrations against measurement had no crystal with a partly filled 4f shell in the core.", "The remaining notes are on the crystal's structure and ground state.", "Pr is calculated as trivalent, with its 4f electrons held in the core, so their moment and levels are left out. Its PAW file is pslibrary's, regenerated with an added f projector that was set by agreement with VASP.", "Pr's filled 4f level can really lie above the anions' bands, and narrow the gap greatly.", "In our tests on oxides of divalent Mn or Ni, the gap in r²SCAN with a U was mostly too narrow, by up to 1.8 eV.", "r²SCAN+U can choose the wrong magnetic order, or give one to a crystal that really has none."], "structure": {"origin_choice": 2, "cell": {"a": 5.518, "c": 12.312}, "sites": [["Pr", "8i", 0.0125, 0.0125, 0.1361], ["Ni", "4c", 0, 0, 0.5], ["O", "4a", 0.75, 0.25, 0], ["O", "4e", 0.25, 0.25, 0.4781], ["O", "8i", 0.0426, 0.0426, 0.6776]], "relaxed_in": "r²SCAN+U (U = 2.4 eV on Ni)", "starting_structure": "a measured one from the Crystallography Open Database"}, "values": {"has_imaginary_modes": false, "highest_frequency_cm-1": 704, "optical_frequencies_at_gamma_cm-1": [73, 73, 81, 81, 107, 107, 114, 121, 121, 126, 129, 132, 136, 139, 139, 140, 141, 142, 158, 158, 159, 162, 167, 167, 172, 178, 178, 183, 183, 187, 187, 191, 217, 218, 218, 234, 237, 240, 240, 251, 261, 263, 280, 280, 283, 299, 299, 304, 310, 314, 324, 326, 340, 350, 350, 350, 354, 360, 367, 370, 372, 372, 393, 394, 431, 431, 443, 459, 475, 502, 502, 507, 532, 532, 589, 624, 624, 661, 661, 704, 704], "frequencies_at_zone_boundary_cm-1": {"Z": [42, 42, 43, 43, 84, 84, 95, 95, 102, 102, 121, 121, 127, 127, 131, 131, 139, 139, 140, 140, 155, 155, 156, 156, 165, 165, 167, 167, 178, 178, 183, 183, 187, 187, 198, 198, 227, 227, 227, 227, 236, 236, 273, 273, 277, 277, 287, 287, 296, 296, 309, 309, 334, 334, 336, 336, 349, 349, 363, 363, 363, 363, 372, 372, 396, 396, 428, 428, 451, 451, 470, 470, 503, 503, 532, 532, 590, 590, 624, 624, 661, 661, 704, 704], "X": [52, 52, 73, 73, 86, 86, 101, 101, 111, 111, 114, 114, 117, 117, 120, 120, 128, 128, 140, 140, 158, 158, 162, 162, 172, 172, 174, 174, 199, 199, 208, 208, 225, 225, 226, 226, 226, 226, 239, 239, 251, 251, 272, 272, 279, 279, 292, 292, 309, 309, 311, 311, 318, 318, 319, 319, 335, 335, 337, 337, 348, 348, 389, 389, 409, 409, 411, 411, 451, 451, 478, 478, 505, 505, 515, 515, 589, 589, 589, 589, 698, 698, 698, 698], "R": [61, 61, 61, 61, 102, 102, 102, 102, 107, 107, 107, 107, 121, 121, 121, 121, 133, 133, 133, 133, 155, 155, 155, 155, 181, 181, 181, 181, 196, 196, 196, 196, 225, 225, 225, 225, 234, 234, 234, 234, 264, 264, 264, 264, 285, 285, 285, 285, 310, 310, 310, 310, 318, 318, 318, 318, 336, 336, 336, 336, 365, 365, 365, 365, 411, 411, 411, 411, 466, 466, 466, 466, 511, 511, 511, 511, 589, 589, 589, 589, 698, 698, 698, 698], "M": [64, 64, 71, 71, 80, 80, 81, 81, 83, 83, 97, 97, 112, 112, 113, 113, 137, 137, 141, 141, 153, 153, 167, 167, 172, 172, 175, 175, 194, 194, 197, 197, 214, 214, 228, 228, 252, 252, 264, 264, 270, 270, 273, 273, 290, 290, 310, 310, 317, 317, 324, 324, 329, 329, 332, 332, 341, 341, 342, 342, 370, 370, 389, 389, 394, 394, 396, 396, 471, 471, 475, 475, 503, 503, 505, 505, 620, 620, 635, 635, 657, 657, 665, 665], "A": [66, 66, 69, 69, 80, 80, 84, 84, 87, 87, 102, 102, 107, 107, 110, 110, 135, 135, 150, 150, 155, 155, 158, 158, 170, 170, 173, 173, 194, 194, 203, 203, 208, 208, 231, 231, 253, 253, 262, 262, 267, 267, 286, 286, 292, 292, 298, 298, 308, 308, 327, 327, 332, 332, 336, 336, 340, 340, 342, 342, 373, 373, 391, 391, 392, 392, 393, 393, 469, 469, 475, 475, 504, 504, 507, 507, 620, 620, 635, 635, 657, 657, 665, 665]}, "dispersion_cm-1": {"(ζ, 0, 0)": {"ζ = 0": [0, 0, 0, 73, 73, 81, 81, 107, 107, 114, 121, 121, 126, 129, 132, 136, 139, 139, 140, 141, 142, 158, 159, 160, 162, 167, 167, 172, 177, 183, 183, 186, 187, 191, 215, 217, 218, 218, 234, 237, 240, 251, 261, 263, 274, 280, 280, 283, 299, 302, 304, 310, 314, 324, 326, 340, 350, 350, 354, 360, 361, 367, 370, 372, 393, 393, 426, 431, 443, 459, 475, 477, 502, 502, 507, 532, 532, 589, 624, 635, 661, 684, 704, 704], "ζ = 1/4*": [46, 56, 57, 62, 80, 90, 91, 96, 111, 112, 116, 118, 123, 124, 125, 128, 130, 135, 136, 145, 147, 157, 162, 163, 167, 169, 169, 173, 184, 190, 199, 203, 207, 212, 215, 219, 231, 233, 234, 237, 244, 249, 251, 259, 261, 277, 284, 298, 309, 310, 310, 317, 318, 319, 324, 327, 338, 344, 352, 354, 357, 360, 365, 386, 392, 398, 426, 436, 437, 454, 464, 493, 499, 504, 505, 549, 550, 550, 623, 623, 677, 688, 704, 704], "ζ = 1/2": [52, 52, 73, 73, 86, 86, 101, 101, 111, 111, 114, 114, 117, 117, 120, 120, 128, 128, 140, 140, 158, 158, 162, 162, 172, 172, 174, 174, 199, 199, 208, 208, 225, 225, 226, 226, 226, 226, 239, 239, 251, 251, 272, 272, 279, 279, 292, 292, 309, 309, 311, 311, 318, 318, 319, 319, 335, 335, 337, 337, 348, 348, 389, 389, 409, 409, 411, 411, 451, 451, 478, 478, 505, 505, 515, 515, 589, 589, 589, 589, 698, 698, 698, 698]}, "(ζ, ζ, 0)": {"ζ = 0": [0, 0, 0, 73, 73, 81, 81, 107, 107, 114, 121, 121, 126, 129, 132, 136, 139, 139, 140, 141, 142, 158, 159, 160, 162, 167, 167, 172, 177, 183, 183, 186, 187, 191, 215, 217, 218, 218, 234, 237, 240, 251, 261, 263, 274, 280, 280, 283, 299, 302, 304, 310, 314, 324, 326, 340, 350, 350, 354, 360, 361, 367, 370, 372, 393, 393, 426, 431, 443, 459, 475, 477, 502, 502, 507, 532, 532, 589, 624, 635, 661, 684, 704, 704], "ζ = 1/4*": [37, 65, 69, 71, 80, 90, 94, 97, 100, 103, 108, 109, 114, 116, 118, 123, 128, 132, 138, 143, 148, 164, 166, 167, 167, 170, 175, 175, 183, 194, 196, 197, 226, 228, 232, 235, 236, 238, 242, 246, 247, 247, 256, 268, 277, 280, 290, 292, 295, 295, 302, 317, 323, 330, 333, 335, 341, 343, 352, 354, 358, 367, 376, 386, 394, 394, 412, 428, 448, 457, 464, 494, 495, 504, 505, 529, 565, 568, 623, 647, 659, 679, 698, 699], "ζ = 1/2": [64, 64, 71, 71, 80, 80, 81, 81, 83, 83, 97, 97, 112, 112, 113, 113, 137, 137, 141, 141, 153, 153, 167, 167, 172, 172, 175, 175, 194, 194, 197, 197, 214, 214, 228, 228, 252, 252, 264, 264, 270, 270, 273, 273, 290, 290, 310, 310, 317, 317, 324, 324, 329, 329, 332, 332, 341, 341, 342, 342, 370, 370, 389, 389, 394, 394, 396, 396, 471, 471, 475, 475, 503, 503, 505, 505, 620, 620, 635, 635, 657, 657, 665, 665]}, "(0, 0, ζ)": {"ζ = 0": [0, 0, 0, 73, 73, 81, 81, 107, 107, 114, 121, 121, 126, 129, 132, 136, 139, 139, 140, 141, 142, 158, 158, 159, 163, 167, 167, 172, 177, 177, 183, 183, 187, 187, 191, 217, 218, 218, 234, 237, 240, 240, 251, 261, 277, 280, 280, 299, 299, 304, 310, 314, 320, 326, 340, 350, 350, 350, 354, 360, 365, 367, 372, 372, 393, 393, 431, 431, 443, 459, 461, 475, 502, 502, 532, 532, 579, 589, 624, 624, 661, 661, 704, 704], "ζ = 1/4*": [22, 22, 43, 61, 61, 89, 89, 105, 105, 117, 120, 124, 124, 125, 129, 132, 137, 139, 140, 142, 147, 152, 157, 157, 161, 166, 166, 178, 178, 183, 183, 187, 187, 190, 194, 195, 220, 220, 234, 235, 235, 246, 254, 266, 276, 283, 283, 296, 298, 298, 305, 315, 325, 329, 338, 344, 349, 349, 359, 361, 365, 366, 372, 372, 395, 395, 430, 430, 445, 456, 465, 474, 502, 502, 532, 532, 584, 591, 624, 624, 661, 661, 704, 704], "ζ = 1/2": [42, 42, 43, 43, 84, 84, 95, 95, 102, 102, 121, 121, 127, 127, 131, 131, 139, 139, 140, 140, 155, 155, 156, 156, 165, 165, 167, 167, 178, 178, 183, 183, 187, 187, 198, 198, 227, 227, 227, 227, 236, 236, 273, 273, 277, 277, 287, 287, 296, 296, 309, 309, 334, 334, 336, 336, 349, 349, 363, 363, 363, 363, 372, 372, 396, 396, 428, 428, 451, 451, 470, 470, 503, 503, 532, 532, 590, 590, 624, 624, 661, 661, 704, 704]}}, "density_of_states": {"bin_width_cm-1": 40, "percent_of_modes": [0, 5, 12, 10, 10, 9, 7, 9, 10, 6, 3, 4, 5, 1, 2, 2, 2, 3]}, "mean_frequency_cm-1": 289, "mean_frequency_by_element_cm-1": {"Pr": 138, "Ni": 253, "O": 373}, "debye_temperature_of_the_mean_frequency_K": 554, "widest_gap_cm-1": 9, "branch_groups": [{"branches": 80, "range_cm-1": [0, 648], "kinetic_energy_percent": {"O": 55, "Pr": 30, "Ni": 15}}, {"branches": 4, "range_cm-1": [657, 704], "kinetic_energy_percent": {"O": 92}}], "zero_point_energy_meV_per_atom": 53.7, "vibrational_free_energy_meV_per_atom": {"50 K": 53, "100 K": 51, "200 K": 40, "298 K": 19, "600 K": -82, "1000 K": -273}, "vibrational_entropy_J_per_K_mol_atoms": {"50 K": 1.8, "100 K": 6.4, "200 K": 16.0, "298 K": 23.7, "600 K": 39.4, "1000 K": 51.7}, "isochoric_heat_capacity_J_per_K_mol_atoms": {"50 K": 3.9, "100 K": 10.0, "200 K": 17.5, "298 K": 20.7, "600 K": 23.7, "1000 K": 24.5}, "isochoric_specific_heat_at_298_K_J_per_g_K": 0.359, "mean_on_site_force_constant_N_per_m": {"Pr": 200, "Ni": 278, "O": 153}, "rms_displacement_along_one_axis_at_298_K_Å": {"Pr": 0.072, "Ni": 0.07, "O": 0.091}, "rms_displacement_along_one_axis_at_0_K_Å": {"Pr": 0.033, "Ni": 0.038, "O": 0.059}, "rms_displacement_by_axis_at_298_K_Å": {"Pr": {"c": 0.059, "perpendicular to c": 0.077}, "Ni": {"c": 0.091, "perpendicular to c": 0.056}, "O": {"c": 0.087, "perpendicular to c": 0.092}}}, "ground_state": {"method": "r²SCAN+U", "program": "our DFT code", "energy_above_hull_meV_per_atom": 10, "magnetic_order_without_4f_moments": "antiferromagnetic"}, "notes_on_the_results": {"notes": ["The optical frequencies at Γ are without the shift of the longitudinal modes, which takes none above the highest.", "The zone's boundary is listed only where a wave doubles the cell. The softest mode there has 73% of its kinetic energy on Pr, 14% on O and 13% on Ni, and moves the atoms mostly perpendicular to c.", "The forces are those of its calculated antiferromagnetic order at 0 K."]}, "run_times": {"this_property": ["Our DFT code, r²SCAN+U single point, 106 runs (spin-polarised): from 29 s (28 atoms, 64 k-points) to 5.8 min (56 atoms, 32 k-points) on 16 vCPUs, summing to 3.5 h.", "Our DFT code, PBEsol+U single point (28 atoms, 32 k-points, spin-polarised): 46 s on 4 vCPUs (AMD EPYC).", "Our DFT code, PBEsol+U single point (28 atoms, 100 k-points, spin-polarised): 32 s on 16 vCPUs (AMD EPYC).", "Our DFT code, PBEsol+U relaxation (28 atoms, 32 k-points, spin-polarised, 7 steps): 2.0 min on 16 vCPUs (AMD EPYC).", "Our DFT code, PBEsol+U single point with band energies, 2 runs (28 atoms, 100 k-points, spin-polarised): 40 s (bands at 25 k-points) and 44 s (bands at 89 k-points) on 16 vCPUs (AMD EPYC).", "Our DFT code, PBEsol+U DFPT permittivity and Born charges with their ground state (28 atoms, 48 k-points, 192-point k-mesh for the field's response in a reduced basis, spin-polarised): 9.4 min on 16 vCPUs (AMD EPYC).", "phonopy, phonon spectrum and thermal properties from given force constants (28 atoms): 5 s on 4 vCPUs (AMD EPYC).", "phonopy, phonon density of states from given force constants (28 atoms): 2 s on 4 vCPUs (AMD EPYC).", "phonopy, phonon dispersion from given force constants (28 atoms): 2 s on 4 vCPUs (AMD EPYC).", "Together these used 59 vCPU-hours."]}}